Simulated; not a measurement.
{"formula": "Co2Pd5Pt4", "space_group": "P2/m", "property": "orbital make-up of the electronic states", "method": {"name": "r²SCAN, with Löwdin's projections of the states", "program": "our DFT code", "known_error": "In our tests on 61 crystals, our DFT code and VASP agreed within 0.05 eV on a centre and 1 point on a share nine times in ten, but another choice of orbitals often changes a share by 10 to 60% of itself, and typically moves a centre by 0.1 eV, or by 0.3 for an early metal's d and 0.7 for a metal's p."}, "notes": ["Our DFT code projects the states on free atoms' orbitals, made orthogonal by Löwdin's method, and our own script averages over energy, so counts and shares are approximate.", "A shell's centre is the mean energy of the middle 80% of its filled states, over all its element's atoms, and its marks are the means around their 10% and 90% points. Its count includes its share of the bonds, so a formally empty shell has one too.", "Energies are from the Fermi level, and states are counted down to −12 eV. A shell may have gaps between its marks, so its centre is a mean and needn't be a level. Weight in a distant band can pull a mark far out, and the centre too.", "Densities of states are of both spins, and are converged to about 5%, except beside narrow peaks and in dips. Those at the Fermi level are averaged over about 0.1 eV, so beside a steep edge they take in its tail.", "The rest of the states lies in shells that aren't named, such as most elements' outer s, or in no orbital, as between the atoms. Most metals' empty p shells aren't projected on, so their neighbours' counts and shares take in part of that weight.", "These states are calculated without spin–orbit coupling, which would split Pt 5d.", "The remaining notes are on the crystal's structure and ground state.", "r²SCAN puts the magnetic metals Cr, Fe and Co too low in energy beside many of their compounds, so one that has been made can seem unstable, most of all where that element is among its competing phases.", "r²SCAN can give a metal moments that are too large, or that the real one lacks, and can choose the wrong order."], "structure": {"cell": {"a": 6.873, "b": 2.712, "c": 8.708, "beta": 94.68}, "sites": [["Co", "2m", 0.4329, 0, 0.3691], ["Pd", "1a", 0, 0, 0], ["Pd", "2m", 0.0565, 0, 0.3124], ["Pd", "2m", 0.3271, 0, 0.8451], ["Pt", "2n", 0.2469, 0.5, 0.5658], ["Pt", "2n", 0.3179, 0.5, 0.1248]], "relaxed_in": "r²SCAN", "starting_structure": "a calculated one from the Alexandria database"}, "values": {"filled_shells": {"Co 3d": {"electrons_per_atom": 7.5, "centre_eV": -3.19, "lower_mark_eV": -5.5, "upper_mark_eV": -0.8}, "Pd 4d": {"electrons_per_atom": 9.3, "centre_eV": -2.64, "lower_mark_eV": -5.0, "upper_mark_eV": -0.7}, "Pt 5d": {"electrons_per_atom": 9.0, "centre_eV": -3.36, "lower_mark_eV": -5.6, "upper_mark_eV": -0.8}}, "states_at_the_fermi_level_per_eV_per_atom": 0.94, "mean_states_per_eV_per_atom_in_ranges_from_the_fermi_level": {"−1.5 to 0 eV": 1.45, "−0.3 to 0 eV": 1.15, "0 to 0.3 eV": 0.85, "0 to 1.5 eV": 0.68}, "shares_at_the_fermi_level_percent": {"Pd 4d": 40, "Pt 5d": 29, "Co 3d": 22, "the rest": 10}, "states_at_the_fermi_level_per_eV_per_atom_of_its_element": {"Co 3d": 1.13, "Pd 4d": 0.82, "Pt 5d": 0.73}}, "ground_state": {"method": "r²SCAN", "program": "our DFT code", "energy_above_hull_meV_per_atom": 69, "magnetic_order": "ferromagnetic"}, "notes_on_the_results": {"notes": ["Within 1.5 eV of the Fermi level the density of states, per eV and atom and averaged over about 0.1 eV, is highest (1.68) at −1.45 eV. Within 1.5 eV of the Fermi level it is lowest (0.28) at the upper end of that range."]}, "run_times": {"this_property": ["Our DFT code, r²SCAN single point with density of states (11 atoms, 260 k-points, 1,920-point k-mesh for the density of states, spin-polarised): 1.7 min on 16 vCPUs (AMD EPYC)."]}}